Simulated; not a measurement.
{"material": "amorphous Hf₆₁Ta₃₉ oxide", "family": "amorphous high-κ oxides", "design": {"base": "Hf", "second": "Ta", "second_percent": 39, "third": null, "third_percent": 0, "fourth": null, "fourth_percent": 0, "nitrogen": 0}, "nominal_atomic_percent": {"Hf": 19.09, "O": 68.7, "Ta": 12.21}, "method": "One cell of this glass, which learned potentials quenched from the melt and DFT then relaxed. One cell's values scatter about the glass's. Springs kept the hot anions from pairing. So fast a quench leaves more disorder than a real glass has, and the composition may really crystallise or unmix. VASP then calculated the cells in r²SCAN+rVV10 at one k-point, without spin. A cell counts as relaxed if no force is over 0.15 eV/Å. A learned potential proposes how the ions follow a strain or a field, and directions in which it slides are pinned. That can leave one cell's modulus a fifth too high. The moduli are Voigt's averages, an upper bound. Neighbours are counted within 1.32 times the cation's usual distance to its three nearest anions, and their means are over the cations. The mean bond length averages each kind of bond's median. The formation energy is from the elements' crystals and molecules, whose runs had their own cutoff and k-meshes, with no correction. The electrons' responses are plain r²SCAN's. The spectrum is of independent electrons on a finer mesh, with the empty bands raised by HSE06's shift. Tauc's line is fitted where α is 30,000 to 200,000 per cm, and no gap is given where it ends well below the cells' lowest transitions. The index is at 633 nm, from ε∞ in a finite field, with that spectrum's dispersion.", "check_against_measurements": {"summary": "Against measurements on dense films and bulk glasses of oxides and oxynitrides, this method's mean error, and its root-mean-square error in a change, were: density 1% low and 5% (45 cases); Young's modulus 18% low and 21% (29 cases); index 1% high and 3% (34 cases); dielectric constant κ 3% low and 37% (76 cases); Tauc gap 13% low and 23% (31 cases, and 1 with no value). Over amorphous materials of all sorts, they were 1% high and 2% for 50 bond lengths, and 1% high and 13% for 53 coordination numbers. No formation energy or thermal conductivity was compared.", "properties": {"density": {"bar": "met", "least_change_taken_as_resolved": "12%"}, "Young's modulus": {"bar": "missed, with an error in a change of 21% (23% among films), against a bar of 11% and 64% for predicting no change", "least_change_taken_as_resolved": "26%"}, "refractive index": {"bar": "missed, with an error in a change of 4.1% among films, against a bar of 3.5% and 19% for predicting no change", "least_change_taken_as_resolved": "7%"}, "dielectric constant κ": {"bar": "missed, with an error in a change of 37% (45% among films), against a bar of 15% and 90% for predicting no change", "least_change_taken_as_resolved": "57%"}, "Tauc gap": {"bar": "missed, with an error in a change of 23%, against a bar of 9% and 39% for predicting no change", "least_change_taken_as_resolved": "26%"}, "mean bond length": {"bar": "missed, with an error in a change of 2.7% among films, against a bar of 2% and 22% for predicting no change", "least_change_taken_as_resolved": "4%"}, "mean coordination number": {"bar": "missed, with an error in a change of 13% (15% among films), against a bar of 10% and 69% for predicting no change", "least_change_taken_as_resolved": "17%"}}}, "atoms_in_the_cell": {"Hf": 19, "O": 68, "Ta": 12}, "density_g_per_cm3": 8.834, "youngs_modulus_gpa": 126.929, "mean_coordination": 6.29, "mean_bond_length_angstrom": 2.059, "formation_energy_ev_per_atom": -3.432, "static_dielectric_constant": 18.434, "refractive_index": 2.114, "tauc_gap_ev": 4.887, "bulk_modulus_gpa": 97.732, "shear_modulus_gpa": 49.445, "electronic_dielectric_constant": 4.317, "hse06_gap_between_levels_at_gamma_ev": 4.75, "failures": [], "structure_from_the_learned_potential": {"cubic_cell_side_angstrom": 10.846, "positions_angstrom": {"Hf": [[1.907, 1.036, 2.159], [8.848, 7.26, 6.11], [8.79, 4.18, 5.695], [1.037, 4.863, 5.057], [9.727, 8.073, 0.641], [6.52, 9.512, 7.256], [0.7, 1.913, 6.908], [0.78, 6.038, 2.317], [0.435, 1.173, 10.09], [3.966, 3.846, 2.867], [5.928, 4.298, 0.369], [8.452, 5.906, 2.911], [7.806, 10.099, 10.403], [3.256, 2.785, 9.958], [7.893, 9.353, 3.594], [5.523, 7.256, 2.128], [0.392, 8.758, 4.254], [6.023, 2.757, 7.688], [2.049, 8.913, 1.161]], "O": [[1.767, 9.993, 3.166], [6.818, 0.68, 7.111], [8.171, 7.966, 10.2], [5.042, 7.208, 5.933], [1.121, 6.847, 4.114], [5.843, 2.972, 2.339], [10.549, 3.126, 5.438], [4.671, 6.203, 0.457], [7.848, 2.831, 6.737], [3.453, 7.986, 2.368], [2.732, 4.809, 9.58], [7.547, 2.216, 9.038], [9.696, 7.422, 8.069], [6.652, 5.462, 9.728], [9.771, 6.189, 1.313], [5.538, 8.786, 3.644], [0.221, 0.029, 8.221], [8.72, 9.628, 1.323], [9.264, 5.053, 9.697], [2.734, 8.7, 5.101], [4.488, 9.489, 7.147], [5.2, 3.258, 9.488], [9.993, 2.49, 8.336], [5.565, 4.561, 6.916], [4.762, 5.688, 3.591], [8.321, 2.906, 4.066], [10.357, 5.686, 6.003], [3.923, 7.036, 8.454], [1.805, 6.82, 0.516], [1.764, 8.33, 7.742], [9.407, 7.713, 4.06], [8.426, 9.973, 8.243], [9.721, 10.351, 3.911], [3.665, 10.491, 1.741], [8.242, 5.458, 7.27], [10.498, 8.766, 6.153], [2.058, 3.232, 6.021], [5.798, 8.833, 0.895], [3.348, 8.813, 10.412], [1.048, 10.651, 0.637], [3.151, 2.056, 3.344], [9.21, 0.681, 10.0], [1.895, 0.705, 5.877], [1.953, 2.143, 0.524], [6.533, 0.55, 0.635], [3.993, 3.739, 0.854], [6.769, 5.492, 1.822], [7.152, 7.637, 7.66], [2.826, 5.82, 5.995], [7.808, 5.762, 4.81], [10.469, 2.813, 0.121], [7.01, 0.338, 3.411], [0.368, 8.186, 2.113], [0.5, 1.798, 3.32], [4.401, 3.505, 4.868], [6.02, 9.874, 9.338], [7.513, 7.666, 2.529], [2.08, 4.655, 3.095], [9.678, 0.948, 6.128], [4.355, 1.852, 7.028], [4.286, 0.214, 4.649], [7.611, 8.985, 5.554], [0.11, 8.667, 10.039], [3.986, 0.863, 10.108], [1.721, 2.113, 8.735], [9.05, 1.467, 2.178], [7.689, 3.208, 0.582], [10.292, 4.96, 3.438]], "Ta": [[8.995, 3.255, 9.997], [7.176, 1.643, 2.08], [4.606, 5.399, 5.55], [8.636, 1.041, 7.776], [9.68, 1.521, 4.039], [3.493, 7.993, 6.821], [3.409, 1.789, 5.433], [4.723, 10.131, 10.769], [0.058, 8.931, 8.097], [3.81, 9.515, 3.694], [8.0, 6.407, 8.901], [3.257, 6.459, 10.115]]}}, "structure_relaxed_by_dft": {"cubic_cell_side_angstrom": 10.772, "positions_angstrom": {"Hf": [[1.904, 1.029, 2.147], [8.777, 7.208, 6.037], [8.695, 4.143, 5.617], [1.026, 4.818, 5.03], [9.601, 7.964, 0.692], [6.451, 9.415, 7.187], [0.662, 1.88, 6.879], [0.781, 5.944, 2.282], [0.312, 1.267, 10.071], [3.94, 3.836, 2.89], [5.88, 4.155, 0.398], [8.379, 5.763, 2.871], [7.69, 9.983, 10.371], [3.136, 2.844, 9.919], [7.869, 9.252, 3.533], [5.525, 7.206, 2.027], [0.426, 8.68, 4.225], [5.969, 2.755, 7.658], [1.987, 8.848, 1.112]], "O": [[1.771, 9.889, 3.094], [6.737, 0.666, 7.137], [8.058, 7.855, 10.159], [5.006, 7.266, 5.855], [1.128, 6.762, 4.072], [5.757, 2.924, 2.275], [10.424, 3.07, 5.397], [4.795, 6.158, 0.26], [7.779, 2.783, 6.664], [3.472, 7.919, 2.296], [2.672, 4.821, 9.435], [7.477, 2.262, 9.009], [9.601, 7.379, 8.0], [7.058, 4.955, 9.693], [9.703, 6.067, 1.301], [5.584, 8.755, 3.532], [0.158, 0.071, 8.2], [8.641, 9.564, 1.359], [9.531, 5.217, 9.508], [2.671, 8.65, 5.033], [4.405, 9.495, 7.105], [5.086, 3.251, 9.439], [9.877, 2.512, 8.332], [5.555, 4.584, 6.914], [4.736, 5.681, 3.548], [8.221, 2.934, 3.913], [10.26, 5.651, 5.945], [3.944, 6.993, 8.341], [1.833, 6.747, 0.534], [1.734, 8.306, 7.749], [9.347, 7.642, 4.022], [8.368, 9.839, 8.181], [9.712, 10.236, 3.884], [3.664, 10.436, 1.747], [8.176, 5.396, 7.189], [10.449, 8.704, 6.12], [2.016, 3.189, 5.986], [5.822, 8.806, 0.825], [3.329, 8.755, 10.318], [1.037, 10.61, 0.61], [3.153, 2.031, 3.342], [9.089, 0.609, 9.929], [1.897, 0.66, 5.907], [1.817, 2.221, 0.568], [6.48, 0.558, 0.698], [3.883, 3.807, 0.879], [6.684, 5.412, 1.8], [7.046, 7.548, 7.657], [2.826, 5.786, 5.96], [7.694, 5.748, 4.763], [10.26, 2.92, 0.112], [7.173, 0.405, 3.497], [0.347, 8.092, 2.097], [0.542, 1.673, 3.423], [4.383, 3.508, 4.884], [5.941, 9.858, 9.254], [7.535, 7.557, 2.413], [2.037, 4.566, 3.114], [9.58, 0.907, 6.117], [4.313, 1.838, 7.01], [4.285, 0.188, 4.617], [7.564, 8.913, 5.513], [0.074, 8.569, 10.02], [3.883, 0.916, 10.098], [1.638, 2.135, 8.706], [9.112, 1.447, 2.121], [7.693, 3.154, 0.667], [10.213, 4.883, 3.447]], "Ta": [[8.858, 3.49, 9.856], [7.222, 1.689, 2.089], [4.624, 5.422, 5.523], [8.552, 1.022, 7.784], [9.589, 1.461, 4.013], [3.421, 7.997, 6.765], [3.382, 1.762, 5.409], [4.665, 10.118, 10.691], [0.003, 8.906, 8.071], [3.814, 9.433, 3.626], [8.029, 6.346, 8.824], [3.262, 6.449, 9.997]]}}, "run_times": ["melt and quench on the learned potential PET-MAD-S 1.6, 3 runs (99 atoms): 5,055 to 5,628 s each on 4 vCPUs (Intel Xeon).", "r²SCAN+rVV10 relaxation in VASP, 6 runs (99 atoms): 286 to 4,307 s each on 16 vCPUs (AMD EPYC, Intel Xeon).", "r²SCAN response to a field in VASP, 4 runs (99 atoms): 1,259 to 1,703 s each on 16 vCPUs (AMD EPYC, Intel Xeon).", "r²SCAN+rVV10 force constants in VASP, 4 runs (99 atoms): 505 to 737 s each on 16 vCPUs (AMD EPYC, Intel Xeon).", "r²SCAN+rVV10 elastic constants in VASP, 6 runs (99 atoms): 683 to 1,536 s each on 16 vCPUs (AMD EPYC, Intel Xeon).", "HSE06 levels in VASP, 4 runs (99 atoms): 169 to 373 s each on 16 vCPUs (AMD EPYC, Intel Xeon).", "r²SCAN optical spectrum in VASP, 4 runs (99 atoms): 497 to 955 s each on 16 vCPUs (AMD EPYC).", "melt and quench on the learned potential PET-MAD-S 1.6 (with VASP's single points, to correct its pressure), 3 runs (99 atoms): 6,844 to 7,559 s each on 4 vCPUs (AMD EPYC)."]}